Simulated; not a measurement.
{"formula": "YMgTiS4", "space_group": "Imma", "property": "refractive index and optical absorption", "method": {"name": "r²SCAN by independent particles, moved to HSE06's gap, without excitons, local fields, phonons or spin–orbit coupling", "program": "dft", "known_error": "We have no test on magnets, and in our tests on 54 other crystals with direct gaps over 1.2 eV, it missed the refractive index measured below the gap by 3% on average."}, "notes": ["HSE06 can hold up moments and open a false gap in a compound that is really a metal, as many with one d electron or a mixed valence are.", "The onsets share the error of HSE06's gap. In our tests on 44 magnetic insulators of 3d metals, HSE06 missed the measured gap, mostly an edge of absorption, by 0.7 eV on average, and was usually too wide.", "The remaining notes are on the crystal's structure and ground state.", "r²SCAN can choose the wrong magnetic order, or give one to a crystal that really has none."], "caution": "Some of these results are doubtful; see the notes after them.", "structure": {"cell": {"a": 7.489, "b": 7.736, "c": 10.759}, "sites": [["Y", "4a", 0, 0, 0], ["Mg", "4e", 0, 0.25, 0.6274], ["Ti", "4c", 0.25, 0.25, 0.25], ["S", "8h", 0, 0.0245, 0.2524], ["S", "8i", 0.2495, 0.25, 0.0173]], "relaxed_in": "r²SCAN", "starting_structure": "a calculated one from the Materials Project"}, "values": {"refractive_index_at_long_wavelengths": 2.37, "electronic_permittivity": 5.63, "refractive_index_at_589_nm": 2.95, "refractive_index_at_589_nm_by_polarisation": {"along a": 3.32, "along b": 2.65, "along c": 2.84}, "birefringence_at_long_wavelengths": 0.132, "birefringence_at_589_nm": 0.664, "abbe_number": null, "onset_of_direct_absorption_at_1_per_μm_eV": 2.13, "onset_above_band_gap_eV": 0.41, "onset_of_direct_absorption_at_10_per_μm_eV": 2.19, "direct_absorption_at_589_nm_per_μm": 0, "efficiency_of_an_ideal_solar_cell_0.5_μm_thick_by_direct_absorption_percent": 13.6}, "ground_state": {"method": "r²SCAN", "program": "dft", "energy_above_hull_meV_per_atom": 69, "magnetic_order": "antiferromagnetic"}, "notes_on_the_results": {"notes": ["Every transition is moved up by 1.54 eV, which makes the least direct gap 2.13 eV, as in HSE06. The band gap in HSE06 is 1.72 eV, and without phonons nothing is absorbed between the two.", "The transition across r²SCAN's least direct gap, at Γ, is forbidden or nearly so: its Kane energy 2|p|²/m is under 0.01 eV. The first transition at that point whose mean Kane energy is 1 eV or more lies 1.97 eV higher. But absorption is strong just above that gap, so the transition across the least direct gap doesn't describe the edge.", "The polarisations' onsets lie close together: their spread, from where one reaches 1 per μm to where all do, is 0.01 eV.", "Up to 9 eV, the mean ε₂, smoothed by 0.1 eV, has peaks of 3.7 at 2.3 eV, 0.34 at 3.0 eV, 5.1 at 4.5 eV and 6.7 at 8.0 eV.", "The mean index doesn't rise from 656 nm to 486, where it is 2.62 and 1.96, so it has no Abbe number.", "Sunlight (AM1.5G) offers 21.9 mA/cm² above the band gap of 1.72 eV, of which a film 500 nm thick on a mirror, with no reflection at its front, absorbs 10.6 by direct transitions. With only the radiative loss of a perfect absorber with that gap, a film's efficiency would be 13.6%. With so indirect a gap a real film also absorbs with a phonon's help, as silicon does, and could be far more efficient. That is as uncertain as the absorption near the edge.", "The shift exceeds the gap that it corrects, so the strength of the absorption near the edge is uncertain. Where that absorption is strong, the index is uncertain too, even at long wavelengths. In a magnet one shift for all transitions is crude, and those within an ion's own shell, which colour many such crystals, are missing.", "The remaining notes are on the crystal's structure and ground state.", "Calculated moments can open a gap as narrow as this crystal's in one that is really a metal, as r²SCAN's do in TaSe₂, though a real gap may also be wider."]}, "run_times": {"this_property": ["HSE06 single point with band energies (14 atoms, 3×3×3 k-mesh, bands at 5 k-points, spin-polarised): 44 s on 16 vCPUs (AMD EPYC).", "r²SCAN single point with independent-particle optics (14 atoms, 5×5×5 k-mesh, 136 bands, k·p interpolation between the k-points, spin-polarised): 56 s on 16 vCPUs (AMD EPYC).", "r²SCAN single point with independent-particle optics (14 atoms, 5×5×5 k-mesh, 1 k-point for the optics, 41 empty bands, spin-polarised): 35 s on 16 vCPUs (AMD EPYC).", "Together these used 36 vCPU-minutes."]}}